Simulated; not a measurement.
{"material": "amorphous Ti₀.₆Ge₀.₄O₂ on GaN", "family": "amorphous insulators on GaN and silicon carbide", "design": {"channel": "GaN", "host": "Ti", "guest": "Ge", "share": 0.4, "nitrogen": 0}, "what": "one periodic stack of amorphous Ti₀.₆Ge₀.₄O₂ and GaN(0001), with two interfaces", "formula": "Ga120Ti23Ge15H18N120O85", "method": "Quenched from the melt with the learned potential PET-MAD, and partly relaxed in r²SCAN with the channel's inner planes held. The barriers use this stack's line-up, HSE06 edges for the channel, and dielectric-dependent PBE0 edges for the vibrating glass. The channel is two mirrored halves, whose backs are capped with hydrogen and face each other across a gap.", "check_against_measurements": {"summary": "Barriers for holes were compared with 18 photoemission values from three groups, mostly of simple oxides on GaN. A change of insulator within one group's values was 0.63 eV off, against 1.03 eV for predicting no change, but among the metal oxides alone it was hardly better than predicting no change. Barriers for electrons failed the same check (1.6 eV off, no better than no change), and oxynitrides, the interface's own dipole and the other properties are unchecked.", "properties": {"barrier for holes": {"bar": "missed, with an error in a change of 0.63 eV, where 0.5 was allowed and predicting no change gives 1.03", "least_change_taken_as_resolved": "0.65 eV"}}, "failed": {"barrier for electrons": "an error in a change of 1.63 eV, against a bar of 0.50 and 1.60 for predicting no change"}}, "known_limit": "Against 12 measured cases on GaN and SiC, ten of this method's conduction edges were within about 0.8 eV, as often high as low. MgO's was about 3 eV too low, and that of an oxide of Al and Ti 1.5 eV too high. So a change in the barrier for electrons between insulators was no better than predicting none.", "caveats": ["By our own rule, a cell is partly crystallised if its cations' strongest Bragg peak is over half a perfect crystal's. Glassy ones have 0.15 to 0.4 of it, and some lie between.", "The hybrid's gaps of these glasses can miss those of real films by about 2 eV either way. Silica's is 9.9 eV against a measured 8.9 (Afanas'ev and Stesmans, 2000), and MgO's barriers on GaN are 2.3 eV for holes and 0.1 for electrons, against a measured 1.2 and 2.8 (Supardan and colleagues, 2019)."], "against_photoemission": "This very pair wasn't compared. In the check's TiO₂ on GaN, the insulator's conduction edge over the channel's valence edge is 0.53 eV above one group's measured value, and the barrier for holes is 0.34 eV above one group's measured value. This design may miss by another amount.", "quench_ps": 13.8, "partly_crystallised": false, "strongest_bragg_peak_of_the_cations": 0.231, "barriers_ev": {"electrons": 1.066, "holes": 1.703}, "r2scan_gap_at_one_k_point_ev": 2.099, "largest_force_left_ev_angstrom": 0.152, "structure_from_learned_potential": {"lattice_angstrom": [[9.567, 5.524, 0.0], [-9.567, 5.524, 0.0], [0.0, 0.0, 48.494]], "sites_fractional": [["Ga", 0.0002, 0.5084, 0.5792], ["Ga", 0.1632, 0.8354, 0.5794], ["Ga", 0.9971, 0.004, 0.5783], ["Ga", 0.1704, 0.3368, 0.5793], ["Ga", 0.3285, 0.6643, 0.5784], ["Ga", 0.3352, 0.1707, 0.5799], ["Ga", 0.4979, 0.4997, 0.5774], ["Ga", 0.6642, 0.8362, 0.578], ["Ga", 0.4989, 0.0046, 0.58], ["Ga", 0.6677, 0.3365, 0.5777], ["Ga", 0.8291, 0.6693, 0.5768], ["Ga", 0.8346, 0.1717, 0.5766], ["N", 0.1642, 0.6713, 0.5651], ["N", 0.3302, 0.0015, 0.5665], ["N", 0.168, 0.1682, 0.5658], ["N", 0.3341, 0.5011, 0.5644], ["N", 0.4953, 0.8359, 0.5665], ["N", 0.5002, 0.3343, 0.5649], ["N", 0.6637, 0.6687, 0.5643], ["N", 0.8301, 0.0027, 0.5647], ["N", 0.665, 0.1681, 0.5648], ["N", 0.8319, 0.5034, 0.5648], ["N", 0.9971, 0.8367, 0.5654], ["N", 0.0056, 0.3422, 0.5658], ["Ga", 0.1661, 0.6672, 0.5252], ["Ga", 0.3329, 0.0003, 0.5258], ["Ga", 0.1674, 0.1671, 0.5255], ["Ga", 0.3333, 0.4999, 0.5248], ["Ga", 0.4991, 0.8339, 0.5257], ["Ga", 0.4998, 0.3332, 0.525], ["Ga", 0.6661, 0.6667, 0.5246], ["Ga", 0.8329, 0.0001, 0.5248], ["Ga", 0.6659, 0.1664, 0.5249], ["Ga", 0.8333, 0.5001, 0.5248], ["Ga", 0.0001, 0.834, 0.5251], ["Ga", 0.0018, 0.3354, 0.5254], ["N", 0.0, 0.5, 0.5118], ["N", 0.1667, 0.8333, 0.5118], ["N", 0.0, 0.0, 0.5118], ["N", 0.1667, 0.3333, 0.5118], ["N", 0.3333, 0.6667, 0.5118], ["N", 0.3333, 0.1667, 0.5118], ["N", 0.5, 0.5, 0.5118], ["N", 0.6667, 0.8333, 0.5118], ["N", 0.5, 0.0, 0.5118], ["N", 0.6667, 0.3333, 0.5118], ["N", 0.8333, 0.6667, 0.5118], ["N", 0.8333, 0.1667, 0.5118], ["Ga", 0.0, 0.5, 0.4715], ["Ga", 0.1667, 0.8333, 0.4715], ["Ga", 0.0, 0.0, 0.4715], ["Ga", 0.1667, 0.3333, 0.4715], ["Ga", 0.3333, 0.6667, 0.4715], ["Ga", 0.3333, 0.1667, 0.4715], ["Ga", 0.5, 0.5, 0.4715], ["Ga", 0.6667, 0.8333, 0.4715], ["Ga", 0.5, 0.0, 0.4715], ["Ga", 0.6667, 0.3333, 0.4715], ["Ga", 0.8333, 0.6667, 0.4715], ["Ga", 0.8333, 0.1667, 0.4715], ["N", 0.1667, 0.6667, 0.4583], ["N", 0.3333, 1.0, 0.4583], ["N", 0.1667, 0.1667, 0.4583], ["N", 0.3333, 0.5, 0.4583], ["N", 0.5, 0.8333, 0.4583], ["N", 0.5, 0.3333, 0.4583], ["N", 0.6667, 0.6667, 0.4583], ["N", 0.8333, 1.0, 0.4583], ["N", 0.6667, 0.1667, 0.4583], ["N", 0.8333, 0.5, 0.4583], ["N", 0.0, 0.8333, 0.4583], ["N", 1.0, 0.3333, 0.4583], ["Ga", 0.1667, 0.6667, 0.4179], ["Ga", 0.3333, 1.0, 0.4179], ["Ga", 0.1667, 0.1667, 0.4179], ["Ga", 0.3333, 0.5, 0.4179], ["Ga", 0.5, 0.8333, 0.4179], ["Ga", 0.5, 0.3333, 0.4179], ["Ga", 0.6667, 0.6667, 0.4179], ["Ga", 0.8333, 1.0, 0.4179], ["Ga", 0.6667, 0.1667, 0.4179], ["Ga", 0.8333, 0.5, 0.4179], ["Ga", 0.0, 0.8333, 0.4179], ["Ga", 1.0, 0.3333, 0.4179], ["N", 0.0, 0.5, 0.4047], ["N", 0.1667, 0.8333, 0.4047], ["N", 0.0, 0.0, 0.4047], ["N", 0.1667, 0.3333, 0.4047], ["N", 0.3333, 0.6667, 0.4047], ["N", 0.3333, 0.1667, 0.4047], ["N", 0.5, 0.5, 0.4047], ["N", 0.6667, 0.8333, 0.4047], ["N", 0.5, 0.0, 0.4047], ["N", 0.6667, 0.3333, 0.4047], ["N", 0.8333, 0.6667, 0.4047], ["N", 0.8333, 0.1667, 0.4047], ["Ga", 0.0, 0.5, 0.3644], ["Ga", 0.1667, 0.8333, 0.3644], ["Ga", 0.0, 0.0, 0.3644], ["Ga", 0.1667, 0.3333, 0.3644], ["Ga", 0.3333, 0.6667, 0.3644], ["Ga", 0.3333, 0.1667, 0.3644], ["Ga", 0.5, 0.5, 0.3644], ["Ga", 0.6667, 0.8333, 0.3644], ["Ga", 0.5, 0.0, 0.3644], ["Ga", 0.6667, 0.3333, 0.3644], ["Ga", 0.8333, 0.6667, 0.3644], ["Ga", 0.8333, 0.1667, 0.3644], ["N", 0.1667, 0.6667, 0.3512], ["N", 0.3333, 1.0, 0.3512], ["N", 0.1667, 0.1667, 0.3512], ["N", 0.3333, 0.5, 0.3512], ["N", 0.5, 0.8333, 0.3512], ["N", 0.5, 0.3333, 0.3512], ["N", 0.6667, 0.6667, 0.3512], ["N", 0.8333, 1.0, 0.3512], ["N", 0.6667, 0.1667, 0.3512], ["N", 0.8333, 0.5, 0.3512], ["N", 0.0, 0.8333, 0.3512], ["N", 1.0, 0.3333, 0.3512], ["H", 0.3333, 1.0, 0.3301], ["H", 0.1667, 0.1667, 0.3301], ["H", 0.3333, 0.5, 0.3301], ["H", 0.5, 0.8333, 0.3301], ["H", 0.6667, 0.6667, 0.3301], ["H", 0.6667, 0.1667, 0.3301], ["H", 0.8333, 0.5, 0.3301], ["H", 0.0, 0.8333, 0.3301], ["H", 1.0, 0.3333, 0.3301], ["Ga", 0.0007, 0.5008, 0.9998], ["Ga", 0.1667, 0.8409, 0.9974], ["Ga", 0.9917, 0.9941, 0.9991], ["Ga", 0.1656, 0.3311, 0.002], ["Ga", 0.3292, 0.6667, 0.002], ["Ga", 0.3303, 0.1681, 0.9983], ["Ga", 0.4982, 0.4986, 0.0004], ["Ga", 0.659, 0.8276, 0.0003], ["Ga", 0.5008, 0.9995, 0.0016], ["Ga", 0.6651, 0.3316, 0.999], ["Ga", 0.8322, 0.6651, 0.9998], ["Ga", 0.8337, 0.1663, 0.0031], ["N", 0.1637, 0.6725, 0.0124], ["N", 0.3346, 0.0041, 0.0123], ["N", 0.1612, 0.1611, 0.0126], ["N", 0.3303, 0.4984, 0.0139], ["N", 0.4979, 0.8322, 0.0144], ["N", 0.4978, 0.3312, 0.0125], ["N", 0.6638, 0.6634, 0.0137], ["N", 0.8264, 0.9956, 0.0136], ["N", 0.6674, 0.1683, 0.0144], ["N", 0.8319, 0.498, 0.0123], ["N", 0.9992, 0.8326, 0.013], ["N", 0.0013, 0.334, 0.0143], ["Ga", 0.1659, 0.6682, 0.053], ["Ga", 0.333, 0.0005, 0.0529], ["Ga", 0.1659, 0.1651, 0.0532], ["Ga", 0.3334, 0.5, 0.0539], ["Ga", 0.5006, 0.8335, 0.0541], ["Ga", 0.4998, 0.3327, 0.053], ["Ga", 0.6666, 0.6662, 0.0535], ["Ga", 0.8325, 0.9988, 0.0537], ["Ga", 0.6667, 0.1673, 0.054], ["Ga", 0.8329, 0.4997, 0.0529], ["Ga", 0.0003, 0.8332, 0.053], ["Ga", 0.0006, 0.334, 0.0542], ["N", 0.0, 0.5, 0.0668], ["N", 0.1667, 0.8333, 0.0668], ["N", 0.0, 0.0, 0.0668], ["N", 0.1667, 0.3333, 0.0668], ["N", 0.3333, 0.6667, 0.0668], ["N", 0.3333, 0.1667, 0.0668], ["N", 0.5, 0.5, 0.0668], ["N", 0.6667, 0.8333, 0.0668], ["N", 0.5, 0.0, 0.0668], ["N", 0.6667, 0.3333, 0.0668], ["N", 0.8333, 0.6667, 0.0668], ["N", 0.8333, 0.1667, 0.0668], ["Ga", 0.0, 0.5, 0.1071], ["Ga", 0.1667, 0.8333, 0.1071], ["Ga", 0.0, 0.0, 0.1071], ["Ga", 0.1667, 0.3333, 0.1071], ["Ga", 0.3333, 0.6667, 0.1071], ["Ga", 0.3333, 0.1667, 0.1071], ["Ga", 0.5, 0.5, 0.1071], ["Ga", 0.6667, 0.8333, 0.1071], ["Ga", 0.5, 0.0, 0.1071], ["Ga", 0.6667, 0.3333, 0.1071], ["Ga", 0.8333, 0.6667, 0.1071], ["Ga", 0.8333, 0.1667, 0.1071], ["N", 0.1667, 0.6667, 0.1203], ["N", 0.3333, 1.0, 0.1203], ["N", 0.1667, 0.1667, 0.1203], ["N", 0.3333, 0.5, 0.1203], ["N", 0.5, 0.8333, 0.1203], ["N", 0.5, 0.3333, 0.1203], ["N", 0.6667, 0.6667, 0.1203], ["N", 0.8333, 1.0, 0.1203], ["N", 0.6667, 0.1667, 0.1203], ["N", 0.8333, 0.5, 0.1203], ["N", 0.0, 0.8333, 0.1203], ["N", 1.0, 0.3333, 0.1203], ["Ga", 0.1667, 0.6667, 0.1607], ["Ga", 0.3333, 1.0, 0.1607], ["Ga", 0.1667, 0.1667, 0.1607], ["Ga", 0.3333, 0.5, 0.1607], ["Ga", 0.5, 0.8333, 0.1607], ["Ga", 0.5, 0.3333, 0.1607], ["Ga", 0.6667, 0.6667, 0.1607], ["Ga", 0.8333, 1.0, 0.1607], ["Ga", 0.6667, 0.1667, 0.1607], ["Ga", 0.8333, 0.5, 0.1607], ["Ga", 0.0, 0.8333, 0.1607], ["Ga", 1.0, 0.3333, 0.1607], ["N", 0.0, 0.5, 0.1739], ["N", 0.1667, 0.8333, 0.1739], ["N", 0.0, 0.0, 0.1739], ["N", 0.1667, 0.3333, 0.1739], ["N", 0.3333, 0.6667, 0.1739], ["N", 0.3333, 0.1667, 0.1739], ["N", 0.5, 0.5, 0.1739], ["N", 0.6667, 0.8333, 0.1739], ["N", 0.5, 0.0, 0.1739], ["N", 0.6667, 0.3333, 0.1739], ["N", 0.8333, 0.6667, 0.1739], ["N", 0.8333, 0.1667, 0.1739], ["Ga", 0.0, 0.5, 0.2142], ["Ga", 0.1667, 0.8333, 0.2142], ["Ga", 0.0, 0.0, 0.2142], ["Ga", 0.1667, 0.3333, 0.2142], ["Ga", 0.3333, 0.6667, 0.2142], ["Ga", 0.3333, 0.1667, 0.2142], ["Ga", 0.5, 0.5, 0.2142], ["Ga", 0.6667, 0.8333, 0.2142], ["Ga", 0.5, 0.0, 0.2142], ["Ga", 0.6667, 0.3333, 0.2142], ["Ga", 0.8333, 0.6667, 0.2142], ["Ga", 0.8333, 0.1667, 0.2142], ["N", 0.1667, 0.6667, 0.2274], ["N", 0.3333, 1.0, 0.2274], ["N", 0.1667, 0.1667, 0.2274], ["N", 0.3333, 0.5, 0.2274], ["N", 0.5, 0.8333, 0.2274], ["N", 0.5, 0.3333, 0.2274], ["N", 0.6667, 0.6667, 0.2274], ["N", 0.8333, 1.0, 0.2274], ["N", 0.6667, 0.1667, 0.2274], ["N", 0.8333, 0.5, 0.2274], ["N", 0.0, 0.8333, 0.2274], ["N", 1.0, 0.3333, 0.2274], ["H", 0.3333, 1.0, 0.2485], ["H", 0.1667, 0.1667, 0.2485], ["H", 0.3333, 0.5, 0.2485], ["H", 0.5, 0.8333, 0.2485], ["H", 0.6667, 0.6667, 0.2485], ["H", 0.6667, 0.1667, 0.2485], ["H", 0.8333, 0.5, 0.2485], ["H", 0.0, 0.8333, 0.2485], ["H", 1.0, 0.3333, 0.2485], ["Ge", 0.3261, 0.3555, 0.9428], ["Ge", 0.8976, 0.7145, 0.8372], ["O", 0.8278, 0.9275, 0.7799], ["O", 0.5899, 0.0197, 0.8085], ["O", 0.8386, 0.5758, 0.8603], ["O", 0.5899, 0.756, 0.7152], ["O", 0.9408, 0.8581, 0.8584], ["O", 0.6914, 0.3759, 0.7145], ["O", 0.4787, 0.7943, 0.915], ["O", 0.8326, 0.0464, 0.6668], ["Ti", 0.6748, 0.1589, 0.9482], ["Ti", 0.4561, 0.6655, 0.9412], ["O", 0.9023, 0.3623, 0.8041], ["O", 0.3114, 0.1939, 0.9596], ["O", 0.7464, 0.6889, 0.7599], ["O", 0.676, 0.3341, 0.6164], ["O", 0.7998, 0.8144, 0.9136], ["O", 0.6578, 0.0992, 0.9123], ["O", 0.5149, 0.5057, 0.6156], ["Ti", 0.2382, 0.0265, 0.9332], ["O", 0.021, 0.3791, 0.6526], ["Ge", 0.8918, 0.8582, 0.7545], ["O", 0.867, 0.4887, 0.7535], ["O", 0.3433, 0.2652, 0.7889], ["O", 0.9363, 0.9125, 0.7207], ["O", 0.7767, 0.1558, 0.8421], ["Ti", 0.5324, 0.1948, 0.6355], ["O", 0.549, 0.9589, 0.6877], ["O", 0.5546, 0.3824, 0.8772], ["Ti", 0.8812, 0.3559, 0.7295], ["Ti", 0.8928, 0.2453, 0.8808], ["O", 0.5007, 0.4671, 0.708], ["O", 0.9575, 0.5236, 0.617], ["O", 0.2729, 0.6081, 0.6133], ["O", 0.1871, 0.5353, 0.7755], ["O", 0.6601, 0.3014, 0.9614], ["Ge", 0.6485, 0.6647, 0.6279], ["O", 0.1862, 0.9052, 0.9612], ["O", 0.964, 0.2918, 0.7552], ["Ti", 0.2132, 0.1966, 0.8135], ["O", 0.1472, 0.0142, 0.8123], ["O", 0.3382, 0.0283, 0.7744], ["O", 0.0239, 0.4807, 0.7098], ["O", 0.2217, 0.65, 0.6648], ["Ti", 0.3046, 0.3022, 0.6428], ["O", 0.7563, 0.6727, 0.8151], ["O", 0.0236, 0.488, 0.9627], ["Ge", 0.8144, 0.8129, 0.9493], ["O", 0.968, 0.8655, 0.6609], ["O", 0.7889, 0.1872, 0.7121], ["O", 0.4994, 0.0428, 0.6173], ["Ti", 0.458, 0.2344, 0.7643], ["O", 0.3618, 0.4929, 0.871], ["O", 0.7786, 0.647, 0.7085], ["O", 0.4146, 0.2027, 0.7278], ["O", 0.9761, 0.3051, 0.915], ["Ti", 0.476, 0.9827, 0.7767], ["Ge", 0.7075, 0.403, 0.8621], ["Ge", 0.0445, 0.3749, 0.7854], ["O", 0.6473, 0.788, 0.9618], ["O", 0.7822, 0.3276, 0.8817], ["Ge", 0.5204, 0.3186, 0.7019], ["O", 0.6997, 0.215, 0.6598], ["O", 0.5427, 0.0103, 0.9647], ["O", 0.0531, 0.3675, 0.8628], ["Ti", 0.2151, 0.4273, 0.8464], ["O", 0.6023, 0.1902, 0.7761], ["O", 0.8287, 0.6743, 0.9623], ["Ti", 0.7209, 0.233, 0.8095], ["O", 0.6843, 0.8528, 0.8311], ["O", 0.4934, 0.6953, 0.7896], ["O", 0.3765, 0.2048, 0.6179], ["O", 0.9452, 0.9728, 0.9624], ["O", 0.8497, 0.2104, 0.6133], ["O", 0.468, 0.2652, 0.6678], ["Ti", 0.979, 0.0347, 0.6509], ["Ge", 0.3861, 0.3527, 0.8791], ["O", 0.36, 0.9947, 0.9132], ["Ti", 0.735, 0.5229, 0.7432], ["Ge", 0.3229, 0.6583, 0.7963], ["Ti", 0.158, 0.8754, 0.7934], ["O", 0.2037, 0.3343, 0.6166], ["O", 0.4707, 0.4893, 0.9626], ["Ge", 0.7211, 0.0959, 0.6817], ["O", 0.975, 0.6428, 0.6706], ["O", 0.1221, 0.3055, 0.8096], ["Ge", 0.4873, 0.837, 0.7148], ["O", 0.1276, 0.8153, 0.617], ["O", 0.3236, 0.2639, 0.9109], ["O", 0.5143, 0.9386, 0.8642], ["O", 0.109, 0.7982, 0.7098], ["O", 0.3345, 0.499, 0.9242], ["O", 0.1562, 0.1649, 0.661], ["O", 0.0454, 0.7409, 0.8187], ["Ti", 0.492, 0.9503, 0.9014], ["O", 0.0397, 0.8502, 0.7669], ["O", 0.6543, 0.6763, 0.6632], ["Ti", 0.2114, 0.5072, 0.644], ["Ti", 0.8619, 0.337, 0.6359], ["Ti", 0.6854, 0.7681, 0.7977], ["Ge", 0.6443, 0.9784, 0.8402], ["Ti", 0.9781, 0.6932, 0.6352], ["O", 0.3318, 0.4583, 0.6608], ["Ti", 0.1439, 0.6568, 0.6965], ["O", 0.2673, 0.5895, 0.8294], ["O", 0.6527, 0.3196, 0.8296], ["O", 0.6546, 0.8134, 0.6154], ["Ti", 0.9344, 0.9397, 0.8902], ["O", 0.2708, 0.2617, 0.8495], ["O", 0.314, 0.813, 0.7929], ["Ge", 0.0111, 0.339, 0.9491], ["O", 0.8915, 0.0748, 0.8823], ["O", 0.3105, 0.7222, 0.716], ["O", 0.154, 0.3176, 0.9619], ["O", 0.8106, 0.6715, 0.6165], ["Ge", 0.6183, 0.6366, 0.6975], ["O", 0.9815, 0.0212, 0.6151], ["O", 0.5845, 0.4169, 0.7642], ["O", 0.5247, 0.9269, 0.7467], ["Ti", 0.9595, 0.7923, 0.6957], ["O", 0.0928, 0.9907, 0.9104], ["O", 0.3488, 0.6824, 0.9649], ["O", 0.8516, 0.1938, 0.964]]}, "structure_after_r2scan": {"lattice_angstrom": [[9.567, 5.524, 0.0], [-9.567, 5.524, 0.0], [0.0, 0.0, 48.494]], "sites_fractional": [["Ga", 0.001, 0.5056, 0.579], ["Ga", 0.1644, 0.8328, 0.5793], ["Ga", 0.9987, 0.0016, 0.5779], ["Ga", 0.1718, 0.3352, 0.5793], ["Ga", 0.3286, 0.6614, 0.5784], ["Ga", 0.3363, 0.1688, 0.5793], ["Ga", 0.5004, 0.4989, 0.5777], ["Ga", 0.6653, 0.8339, 0.5781], ["Ga", 0.4997, 0.0021, 0.5797], ["Ga", 0.6684, 0.3345, 0.578], ["Ga", 0.8308, 0.6673, 0.5772], ["Ga", 0.8359, 0.1703, 0.5766], ["N", 0.1654, 0.6689, 0.565], ["N", 0.3313, 0.9996, 0.5664], ["N", 0.1688, 0.1667, 0.5656], ["N", 0.336, 0.4992, 0.5645], ["N", 0.4962, 0.8334, 0.5666], ["N", 0.5018, 0.3332, 0.565], ["N", 0.6661, 0.6674, 0.5644], ["N", 0.8316, 0.0012, 0.5649], ["N", 0.6661, 0.1667, 0.5649], ["N", 0.8325, 0.5014, 0.5649], ["N", 0.9983, 0.8339, 0.5654], ["N", 0.0069, 0.3405, 0.5657], ["Ga", 0.1663, 0.667, 0.5252], ["Ga", 0.3329, 0.9999, 0.5257], ["Ga", 0.1675, 0.1671, 0.5254], ["Ga", 0.3336, 0.4997, 0.5249], ["Ga", 0.4991, 0.8335, 0.5257], ["Ga", 0.5002, 0.3333, 0.5251], ["Ga", 0.6665, 0.6665, 0.5247], ["Ga", 0.833, 0.9999, 0.5249], ["Ga", 0.666, 0.1664, 0.525], ["Ga", 0.8332, 0.5, 0.5249], ["Ga", 0.0001, 0.8334, 0.5252], ["Ga", 0.0021, 0.3353, 0.5254], ["N", 0.0, 0.5, 0.5118], ["N", 0.1667, 0.8333, 0.5118], ["N", 0.0, 0.0, 0.5118], ["N", 0.1667, 0.3333, 0.5118], ["N", 0.3333, 0.6667, 0.5118], ["N", 0.3333, 0.1667, 0.5118], ["N", 0.5, 0.5, 0.5118], ["N", 0.6667, 0.8333, 0.5118], ["N", 0.5, 0.0, 0.5118], ["N", 0.6667, 0.3333, 0.5118], ["N", 0.8333, 0.6667, 0.5118], ["N", 0.8333, 0.1667, 0.5118], ["Ga", 0.0, 0.5, 0.4715], ["Ga", 0.1667, 0.8333, 0.4715], ["Ga", 0.0, 0.0, 0.4715], ["Ga", 0.1667, 0.3333, 0.4715], ["Ga", 0.3333, 0.6667, 0.4715], ["Ga", 0.3333, 0.1667, 0.4715], ["Ga", 0.5, 0.5, 0.4715], ["Ga", 0.6667, 0.8333, 0.4715], ["Ga", 0.5, 0.0, 0.4715], ["Ga", 0.6667, 0.3333, 0.4715], ["Ga", 0.8333, 0.6667, 0.4715], ["Ga", 0.8333, 0.1667, 0.4715], ["N", 0.1667, 0.6667, 0.4583], ["N", 0.3333, 1.0, 0.4583], ["N", 0.1667, 0.1667, 0.4583], ["N", 0.3333, 0.5, 0.4583], ["N", 0.5, 0.8333, 0.4583], ["N", 0.5, 0.3333, 0.4583], ["N", 0.6667, 0.6667, 0.4583], ["N", 0.8333, 1.0, 0.4583], ["N", 0.6667, 0.1667, 0.4583], ["N", 0.8333, 0.5, 0.4583], ["N", 0.0, 0.8333, 0.4583], ["N", 1.0, 0.3333, 0.4583], ["Ga", 0.1667, 0.6667, 0.4179], ["Ga", 0.3333, 1.0, 0.4179], ["Ga", 0.1667, 0.1667, 0.4179], ["Ga", 0.3333, 0.5, 0.4179], ["Ga", 0.5, 0.8333, 0.4179], ["Ga", 0.5, 0.3333, 0.4179], ["Ga", 0.6667, 0.6667, 0.4179], ["Ga", 0.8333, 1.0, 0.4179], ["Ga", 0.6667, 0.1667, 0.4179], ["Ga", 0.8333, 0.5, 0.4179], ["Ga", 0.0, 0.8333, 0.4179], ["Ga", 1.0, 0.3333, 0.4179], ["N", 0.0, 0.5, 0.4047], ["N", 0.1667, 0.8333, 0.4047], ["N", 0.0, 0.0, 0.4047], ["N", 0.1667, 0.3333, 0.4047], ["N", 0.3333, 0.6667, 0.4047], ["N", 0.3333, 0.1667, 0.4047], ["N", 0.5, 0.5, 0.4047], ["N", 0.6667, 0.8333, 0.4047], ["N", 0.5, 0.0, 0.4047], ["N", 0.6667, 0.3333, 0.4047], ["N", 0.8333, 0.6667, 0.4047], ["N", 0.8333, 0.1667, 0.4047], ["Ga", 0.0, 0.5, 0.3644], ["Ga", 0.1667, 0.8333, 0.3644], ["Ga", 0.0, 0.0, 0.3644], ["Ga", 0.1667, 0.3333, 0.3644], ["Ga", 0.3333, 0.6667, 0.3644], ["Ga", 0.3333, 0.1667, 0.3644], ["Ga", 0.5, 0.5, 0.3644], ["Ga", 0.6667, 0.8333, 0.3644], ["Ga", 0.5, 0.0, 0.3644], ["Ga", 0.6667, 0.3333, 0.3644], ["Ga", 0.8333, 0.6667, 0.3644], ["Ga", 0.8333, 0.1667, 0.3644], ["N", 0.1667, 0.6667, 0.3512], ["N", 0.3333, 1.0, 0.3512], ["N", 0.1667, 0.1667, 0.3512], ["N", 0.3333, 0.5, 0.3512], ["N", 0.5, 0.8333, 0.3512], ["N", 0.5, 0.3333, 0.3512], ["N", 0.6667, 0.6667, 0.3512], ["N", 0.8333, 1.0, 0.3512], ["N", 0.6667, 0.1667, 0.3512], ["N", 0.8333, 0.5, 0.3512], ["N", 0.0, 0.8333, 0.3512], ["N", 1.0, 0.3333, 0.3512], ["H", 0.3333, 1.0, 0.3301], ["H", 0.1667, 0.1667, 0.3301], ["H", 0.3333, 0.5, 0.3301], ["H", 0.5, 0.8333, 0.3301], ["H", 0.6667, 0.6667, 0.3301], ["H", 0.6667, 0.1667, 0.3301], ["H", 0.8333, 0.5, 0.3301], ["H", 0.0, 0.8333, 0.3301], ["H", 1.0, 0.3333, 0.3301], ["Ga", 0.0022, 0.5002, 0.9997], ["Ga", 0.1674, 0.8395, 0.9979], ["Ga", 0.9931, 0.9937, 0.9991], ["Ga", 0.1676, 0.3304, 0.0025], ["Ga", 0.3306, 0.6664, 0.0021], ["Ga", 0.3313, 0.1674, 0.9985], ["Ga", 0.5004, 0.4991, 0.0005], ["Ga", 0.6609, 0.8276, 0.0001], ["Ga", 0.5024, 0.9989, 0.0015], ["Ga", 0.6661, 0.3313, 0.9989], ["Ga", 0.8333, 0.6643, 0.9999], ["Ga", 0.8351, 0.1662, 0.0032], ["N", 0.1649, 0.6715, 0.0125], ["N", 0.336, 0.0036, 0.0122], ["N", 0.1626, 0.1602, 0.0129], ["N", 0.3324, 0.4985, 0.014], ["N", 0.4997, 0.8318, 0.0143], ["N", 0.4991, 0.3311, 0.0124], ["N", 0.6656, 0.6639, 0.0137], ["N", 0.8279, 0.9955, 0.0135], ["N", 0.6686, 0.168, 0.0143], ["N", 0.8334, 0.4973, 0.0123], ["N", 0.0003, 0.8323, 0.0132], ["N", 0.003, 0.3339, 0.0143], ["Ga", 0.166, 0.6681, 0.0531], ["Ga", 0.3333, 0.0005, 0.053], ["Ga", 0.166, 0.1648, 0.0534], ["Ga", 0.3337, 0.5, 0.054], ["Ga", 0.5009, 0.8336, 0.0541], ["Ga", 0.5, 0.3327, 0.0531], ["Ga", 0.6667, 0.6664, 0.0536], ["Ga", 0.8325, 0.9987, 0.0537], ["Ga", 0.6667, 0.1673, 0.054], ["Ga", 0.8331, 0.4996, 0.0529], ["Ga", 0.0004, 0.8332, 0.0531], ["Ga", 0.0007, 0.334, 0.0543], ["N", 0.0, 0.5, 0.0668], ["N", 0.1667, 0.8333, 0.0668], ["N", 0.0, 0.0, 0.0668], ["N", 0.1667, 0.3333, 0.0668], ["N", 0.3333, 0.6667, 0.0668], ["N", 0.3333, 0.1667, 0.0668], ["N", 0.5, 0.5, 0.0668], ["N", 0.6667, 0.8333, 0.0668], ["N", 0.5, 0.0, 0.0668], ["N", 0.6667, 0.3333, 0.0668], ["N", 0.8333, 0.6667, 0.0668], ["N", 0.8333, 0.1667, 0.0668], ["Ga", 0.0, 0.5, 0.1071], ["Ga", 0.1667, 0.8333, 0.1071], ["Ga", 0.0, 0.0, 0.1071], ["Ga", 0.1667, 0.3333, 0.1071], ["Ga", 0.3333, 0.6667, 0.1071], ["Ga", 0.3333, 0.1667, 0.1071], ["Ga", 0.5, 0.5, 0.1071], ["Ga", 0.6667, 0.8333, 0.1071], ["Ga", 0.5, 0.0, 0.1071], ["Ga", 0.6667, 0.3333, 0.1071], ["Ga", 0.8333, 0.6667, 0.1071], ["Ga", 0.8333, 0.1667, 0.1071], ["N", 0.1667, 0.6667, 0.1203], ["N", 0.3333, 1.0, 0.1203], ["N", 0.1667, 0.1667, 0.1203], ["N", 0.3333, 0.5, 0.1203], ["N", 0.5, 0.8333, 0.1203], ["N", 0.5, 0.3333, 0.1203], ["N", 0.6667, 0.6667, 0.1203], ["N", 0.8333, 1.0, 0.1203], ["N", 0.6667, 0.1667, 0.1203], ["N", 0.8333, 0.5, 0.1203], ["N", 0.0, 0.8333, 0.1203], ["N", 1.0, 0.3333, 0.1203], ["Ga", 0.1667, 0.6667, 0.1607], ["Ga", 0.3333, 1.0, 0.1607], ["Ga", 0.1667, 0.1667, 0.1607], ["Ga", 0.3333, 0.5, 0.1607], ["Ga", 0.5, 0.8333, 0.1607], ["Ga", 0.5, 0.3333, 0.1607], ["Ga", 0.6667, 0.6667, 0.1607], ["Ga", 0.8333, 1.0, 0.1607], ["Ga", 0.6667, 0.1667, 0.1607], ["Ga", 0.8333, 0.5, 0.1607], ["Ga", 0.0, 0.8333, 0.1607], ["Ga", 1.0, 0.3333, 0.1607], ["N", 0.0, 0.5, 0.1739], ["N", 0.1667, 0.8333, 0.1739], ["N", 0.0, 0.0, 0.1739], ["N", 0.1667, 0.3333, 0.1739], ["N", 0.3333, 0.6667, 0.1739], ["N", 0.3333, 0.1667, 0.1739], ["N", 0.5, 0.5, 0.1739], ["N", 0.6667, 0.8333, 0.1739], ["N", 0.5, 0.0, 0.1739], ["N", 0.6667, 0.3333, 0.1739], ["N", 0.8333, 0.6667, 0.1739], ["N", 0.8333, 0.1667, 0.1739], ["Ga", 0.0, 0.5, 0.2142], ["Ga", 0.1667, 0.8333, 0.2142], ["Ga", 0.0, 0.0, 0.2142], ["Ga", 0.1667, 0.3333, 0.2142], ["Ga", 0.3333, 0.6667, 0.2142], ["Ga", 0.3333, 0.1667, 0.2142], ["Ga", 0.5, 0.5, 0.2142], ["Ga", 0.6667, 0.8333, 0.2142], ["Ga", 0.5, 0.0, 0.2142], ["Ga", 0.6667, 0.3333, 0.2142], ["Ga", 0.8333, 0.6667, 0.2142], ["Ga", 0.8333, 0.1667, 0.2142], ["N", 0.1667, 0.6667, 0.2274], ["N", 0.3333, 1.0, 0.2274], ["N", 0.1667, 0.1667, 0.2274], ["N", 0.3333, 0.5, 0.2274], ["N", 0.5, 0.8333, 0.2274], ["N", 0.5, 0.3333, 0.2274], ["N", 0.6667, 0.6667, 0.2274], ["N", 0.8333, 1.0, 0.2274], ["N", 0.6667, 0.1667, 0.2274], ["N", 0.8333, 0.5, 0.2274], ["N", 0.0, 0.8333, 0.2274], ["N", 1.0, 0.3333, 0.2274], ["H", 0.3333, 1.0, 0.2485], ["H", 0.1667, 0.1667, 0.2485], ["H", 0.3333, 0.5, 0.2485], ["H", 0.5, 0.8333, 0.2485], ["H", 0.6667, 0.6667, 0.2485], ["H", 0.6667, 0.1667, 0.2485], ["H", 0.8333, 0.5, 0.2485], ["H", 0.0, 0.8333, 0.2485], ["H", 1.0, 0.3333, 0.2485], ["Ge", 0.3321, 0.3544, 0.9431], ["Ge", 0.9189, 0.7156, 0.8367], ["O", 0.8029, 0.8621, 0.7757], ["O", 0.6141, 0.0221, 0.8102], ["O", 0.8838, 0.5787, 0.8591], ["O", 0.6103, 0.745, 0.7181], ["O", 0.9571, 0.8571, 0.8583], ["O", 0.6816, 0.3559, 0.7083], ["O", 0.4846, 0.7918, 0.9151], ["O", 0.8377, 0.0305, 0.6645], ["Ti", 0.6782, 0.1593, 0.9484], ["Ti", 0.4561, 0.6624, 0.9415], ["O", 0.9256, 0.3431, 0.8028], ["O", 0.3131, 0.1895, 0.9596], ["O", 0.8624, 0.6558, 0.7567], ["O", 0.6757, 0.3258, 0.6168], ["O", 0.8089, 0.8097, 0.9135], ["O", 0.661, 0.098, 0.9126], ["O", 0.5204, 0.5033, 0.6159], ["Ti", 0.2422, 0.0218, 0.9342], ["O", 0.0274, 0.3788, 0.6526], ["Ge", 0.9153, 0.8316, 0.7542], ["O", 0.8809, 0.4137, 0.7471], ["O", 0.3884, 0.2813, 0.791], ["O", 0.9427, 0.8876, 0.7202], ["O", 0.7947, 0.1611, 0.8445], ["Ti", 0.5318, 0.1854, 0.6354], ["O", 0.5726, 0.9579, 0.6907], ["O", 0.5988, 0.4157, 0.8786], ["Ti", 0.9603, 0.3286, 0.7293], ["Ti", 0.911, 0.2439, 0.8815], ["O", 0.4916, 0.4582, 0.7051], ["O", 0.9563, 0.5162, 0.6165], ["O", 0.2689, 0.5977, 0.6129], ["O", 0.2027, 0.5378, 0.7782], ["O", 0.6617, 0.3012, 0.9613], ["Ge", 0.653, 0.6625, 0.6285], ["O", 0.1851, 0.8979, 0.9613], ["O", 0.0349, 0.2697, 0.7577], ["Ti", 0.2626, 0.2099, 0.8165], ["O", 0.2102, 0.0309, 0.8189], ["O", 0.3651, 0.0318, 0.7736], ["O", 0.0882, 0.4704, 0.7095], ["O", 0.2497, 0.6516, 0.6655], ["Ti", 0.3029, 0.2885, 0.6425], ["O", 0.7646, 0.6633, 0.8174], ["O", 0.0272, 0.4857, 0.9626], ["Ge", 0.8172, 0.8103, 0.9493], ["O", 0.9767, 0.8467, 0.6611], ["O", 0.8331, 0.1809, 0.71], ["O", 0.4998, 0.0345, 0.6173], ["Ti", 0.4835, 0.2403, 0.7637], ["O", 0.3958, 0.5121, 0.8727], ["O", 0.7811, 0.6219, 0.7058], ["O", 0.4151, 0.2007, 0.7288], ["O", 0.99, 0.2971, 0.9159], ["Ti", 0.5015, 0.9872, 0.778], ["Ge", 0.7406, 0.4128, 0.8631], ["Ge", 0.0797, 0.3664, 0.7876], ["O", 0.65, 0.7869, 0.9615], ["O", 0.806, 0.3327, 0.8838], ["Ge", 0.5104, 0.3092, 0.7007], ["O", 0.7069, 0.2046, 0.6597], ["O", 0.5463, 0.0094, 0.9647], ["O", 0.0765, 0.36, 0.8645], ["Ti", 0.2427, 0.4354, 0.8491], ["O", 0.6242, 0.1918, 0.7777], ["O", 0.8292, 0.6707, 0.9624], ["Ti", 0.7424, 0.2337, 0.8103], ["O", 0.7103, 0.8639, 0.8352], ["O", 0.5001, 0.6842, 0.7952], ["O", 0.3786, 0.1973, 0.6172], ["O", 0.9483, 0.9703, 0.9623], ["O", 0.8565, 0.208, 0.6133], ["O", 0.4561, 0.2473, 0.667], ["Ti", 0.9845, 0.0153, 0.6508], ["Ge", 0.4272, 0.3764, 0.8809], ["O", 0.3641, 0.9926, 0.9139], ["Ti", 0.7727, 0.488, 0.7372], ["Ge", 0.3329, 0.6611, 0.7997], ["Ti", 0.1897, 0.8953, 0.7943], ["O", 0.2037, 0.3245, 0.6165], ["O", 0.4752, 0.4889, 0.9626], ["Ge", 0.7392, 0.0916, 0.6807], ["O", 0.9898, 0.6283, 0.6703], ["O", 0.1651, 0.3146, 0.813], ["Ge", 0.5175, 0.8357, 0.7174], ["O", 0.1315, 0.8051, 0.6168], ["O", 0.3574, 0.2798, 0.9114], ["O", 0.5229, 0.941, 0.865], ["O", 0.1123, 0.7704, 0.7123], ["O", 0.3297, 0.4953, 0.9252], ["O", 0.1566, 0.1504, 0.6612], ["O", 0.06, 0.7497, 0.8156], ["Ti", 0.4963, 0.9487, 0.9024], ["O", 0.0811, 0.9149, 0.7704], ["O", 0.6564, 0.6831, 0.6638], ["Ti", 0.2179, 0.4998, 0.6441], ["Ti", 0.8667, 0.3337, 0.6359], ["Ti", 0.6886, 0.7622, 0.8039], ["Ge", 0.6616, 0.9853, 0.8431], ["Ti", 0.9834, 0.6864, 0.6357], ["O", 0.3341, 0.4451, 0.6604], ["Ti", 0.1759, 0.6518, 0.6978], ["O", 0.2735, 0.5929, 0.8327], ["O", 0.6823, 0.3281, 0.8308], ["O", 0.6567, 0.809, 0.6154], ["Ti", 0.9439, 0.9355, 0.8903], ["O", 0.3178, 0.2832, 0.8515], ["O", 0.3363, 0.8201, 0.7949], ["Ge", 0.0169, 0.3364, 0.9498], ["O", 0.8965, 0.0667, 0.8827], ["O", 0.3395, 0.7294, 0.7182], ["O", 0.1584, 0.3142, 0.9627], ["O", 0.8144, 0.6674, 0.6172], ["Ge", 0.6255, 0.6245, 0.6974], ["O", 0.9881, 0.005, 0.6151], ["O", 0.6188, 0.4168, 0.7589], ["O", 0.5553, 0.925, 0.7495], ["Ti", 0.9677, 0.7677, 0.6956], ["O", 0.1032, 0.9975, 0.9108], ["O", 0.3511, 0.6836, 0.9651], ["O", 0.8543, 0.193, 0.9643]]}, "definitions": "The barrier for holes is the channel's valence edge less the insulator's, and that for electrons is the insulator's conduction edge less the channel's. By our own rule, the glass's valence edge passes over one filled level for every 20 anions, which in oxides usually puts it 0.2 to 0.7 eV under the highest, and with nitrogen can put it further. Its conduction edge passes over up to as many empty levels that are spread over fewer than ten atoms.", "run_times": ["r²SCAN and HSE06 on the channel's crystal (4 atoms): 11 s on 16 vCPUs (Intel Xeon).", "melt, quench and vibrations of the glass with PET-MAD, 6 runs (105 atoms): 1,888 to 2,292 s each on 4 vCPUs (AMD EPYC).", "r²SCAN relaxation of the glass in the DFT code, 6 runs (105 atoms): 163 to 594 s each on 16 vCPUs (AMD EPYC, Intel Xeon).", "levels of the glass in the DFT code, once with HSE06 and twice with dielectric-dependent PBE0, 6 runs (105 atoms): 386 to 1,176 s each on 16 vCPUs (AMD EPYC, Intel Xeon).", "melt and quench of the insulator on the channel with PET-MAD, 10 runs (291 atoms): 1,417 to 1,939 s each on 16 vCPUs (AMD EPYC).", "r²SCAN relaxation of the stack in the DFT code, 10 runs (381 atoms): 364 to 1,526 s each on 16 vCPUs (AMD EPYC, Intel Xeon)."]}